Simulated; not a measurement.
{"property": "binding energies and charge levels of a defect pair", "host": "wurtzite AlN", "formula": "AlN", "space_group": "P6_3mc", "defect": "O on a site of N next to O on a site of N", "symbol": "O_N–O_N", "method": "The defects' values and the gaps are calculated by DFT, and not measured. The main ones are the hybrid HSE06's, with PBE0's and r²SCAN's beside them where those were obtained. The program is the DFT code, a plane-wave PAW code, at 420 eV, with one mean-value k-point in each supercell. In every functional the cell is held at r²SCAN's lattice, and the host's sites and the distances between them are r²SCAN's. At each charge r²SCAN relaxed many starts in the small cell (sites, bonds made or broken, spins and random moves), and the best of those in the main cell. HSE06 then relaxed the best few at the charges that might be stable, with further starts where a carrier might settle on one atom. PBE0, whose gap is wider, relaxed HSE06's lowest states again. Charged cells have Kumagai and Oba's correction (Phys. Rev. B 89, 195205), by our own code, with the static permittivity. Band edges are the perfect crystal's in the same functional, a hybrid's from a coarse mesh plus r²SCAN's change to a fine one, and they aren't shifted to the measured gap. As a check of the size, r²SCAN's lowest structures were relaxed again in the large cell. There is no spin–orbit coupling, dispersion term or vibrational energy. Each run's spin is collinear and fixed. Open shells with no net spin were tried only on dangling bonds in a covalent crystal, or where some moments had turned over by themselves. Holes on separate anions were mostly tried only with parallel spins, so their net spin is undecided.", "known_error": "Against 60 measured levels of pairs, most of them in Si and none a deep one in an oxide, this method's HSE06 missed by 0.09 eV on average and by at most 0.42, so close levels or spins may be in the wrong order, and 14 of the 60 came out metastable or at or beyond a band's edge. Against 18 measured binding energies HSE06 missed by 0.21 eV on average and by at most 0.74, nearly always binding too strongly. Other functionals' values weren't checked against measurements. Levels in wide-gap oxides and nitrides are probably less sure, since they move with the share of exact exchange. The large cell moved about 95% of r²SCAN's levels and bindings by 0.09 eV or less, though it tends to move a layered host's further. Searching 61 defects again, with three times the random moves, found a lower state in HSE06 for 5 of them, by 0.2 to 0.5 eV, and at 7 of 183 stable charges.", "definitions": "The two parts are nearest neighbours of their kinds of site, and an interstitial lies beside its partner or on an atom beside it. A binding energy is the separate parts' energy less the pair's, so it's positive where they attract. At a fixed charge the parts share it in the cheapest way that their counted states allow, which may leave a hole (h⁺) or an electron (e⁻) to the crystal. At a given Fermi level each has its own stable charge, and electrons come and go at that level. A neutral defect is the lowest of its neutral state and its charged ones with their carriers given to the crystal, at the band's edge or self-trapped. Each charge has the lowest sites, shape and spin that were found for it, so a level may join states on unlike sites. Levels are thermodynamic. Stable charges, structures and unlabelled values are HSE06's. A level at or just beyond an edge is of a localised state, and may lie inside the real gap, above all where HSE06's is too narrow. Another functional's values are for the same charges, from its own valence band, and may lie outside its own gap. They're left out where no such state was obtained in it, or its lowest isn't counted. A state isn't counted if a carrier has over 30% of its weight spread on the far half of the atoms, so shallow, hydrogen-like levels are missing, and such a donor or acceptor shows as charged across the gap. Nor is one in which the host breaks down at an extreme charge, by joining its anions with more holes than the parts bring or by further atoms leaving their sites, though most that have a milder charge's shape do count, as do most pairs with v_O at +2. Such states weren't searched in full. A state's energy is its cell's less the perfect cell's, with its electrons exchanged at the valence band's top and no reservoir for its atoms. Its nearest atoms are in Å from its middle. An atom's moment is the spin in its share of the cell, which can be a neighbour's dangling bond's. A small v is a vacancy.", "notes_with_values_in_HSE06_unless_they_name_another_method": [], "band_gap_eV": {"HSE06": 5.6, "PBE0": 6.32, "r2SCAN": 4.88}, "binding_energies": {"at_fixed_charge": [{"reaction": "O_N(+1) + O_N(+1) → O_N–O_N(+2)", "binding_eV": {"HSE06": -0.56, "PBE0": -0.56, "r2SCAN": -0.57, "r2SCAN_in_the_large_cell": -0.56}}, {"reaction": "O_N(-1) + O_N(+1) → O_N–O_N(0)", "binding_eV": {"HSE06": 1.2, "PBE0": 1.2, "r2SCAN": 1.18, "r2SCAN_in_the_large_cell": 1.17}}, {"reaction": "O_N(-1) + O_N(-1) → O_N–O_N(-2)", "binding_eV": {"HSE06": 0.57, "PBE0": 0.57, "r2SCAN": 0.6, "r2SCAN_in_the_large_cell": 0.64}}], "by_fermi_level_in_HSE06": [{"fermi_level": "the valence band's top", "reaction": "O_N(+1) + O_N(+1) → O_N–O_N(+2)", "binding_eV": {"HSE06": -0.56}}, {"fermi_level": "mid-gap", "reaction": "O_N(+1) + O_N(+1) → O_N–O_N(+2)", "binding_eV": {"HSE06": -0.56}}, {"fermi_level": "the conduction band's bottom", "reaction": "O_N(-1) + O_N(-1) → O_N–O_N(-2)", "binding_eV": {"HSE06": 0.57}}], "between_neutral_defects_in_HSE06": {"binding_eV": {"HSE06": 1.53}, "with_their_carriers_in_the_crystal": []}, "further_apart_in_r2SCAN": {"charge": 2, "about": "Some pairings beyond nearest neighbours, on the nearest pair's kinds of site, each relaxed once at its spin, with no search. A negative energy means that it's bound more strongly.", "pairings": [{"sites_apart_Å": 4.37, "energy_above_the_nearest_pair_eV": {"r2SCAN": -0.21}}, {"sites_apart_Å": 4.37, "energy_above_the_nearest_pair_eV": {"r2SCAN": -0.19}}]}}, "stable_charges_in_HSE06": [2, 0, -2], "charge_transition_levels": [{"transition": "(+2/0)", "above_valence_band_eV": {"HSE06": 4.26, "PBE0": 4.64, "r2SCAN": 3.74, "r2SCAN_in_the_large_cell": 3.75}, "below_conduction_band_in_HSE06_eV": 1.34}, {"transition": "(0/-2)", "above_valence_band_eV": {"HSE06": 5.46, "PBE0": 5.84, "r2SCAN": 4.9, "r2SCAN_in_the_large_cell": 4.88}, "below_conduction_band_in_HSE06_eV": 0.14}], "levels_of_metastable_charges_between": [{"transition": "(+2/+1)", "above_valence_band_eV": {"HSE06": 4.37, "r2SCAN": 3.76}, "below_conduction_band_in_HSE06_eV": 1.23}, {"transition": "(+1/0)", "above_valence_band_eV": {"HSE06": 4.15, "r2SCAN": 3.71}, "below_conduction_band_in_HSE06_eV": 1.45}, {"transition": "(0/-1)", "above_valence_band_eV": {"HSE06": 5.48, "PBE0": 5.86, "r2SCAN": 4.85, "r2SCAN_in_the_large_cell": 4.84}, "below_conduction_band_in_HSE06_eV": 0.12}, {"transition": "(-1/-2)", "above_valence_band_eV": {"HSE06": 5.43, "PBE0": 5.82, "r2SCAN": 4.95, "r2SCAN_in_the_large_cell": 4.92}, "below_conduction_band_in_HSE06_eV": 0.16}], "parts_alone": {"O_N": {"stable_charges_in_HSE06": [1, -1], "charge_transition_levels": [{"transition": "(+1/-1)", "above_valence_band_eV": {"HSE06": 5.14, "PBE0": 5.52, "r2SCAN": 4.61, "r2SCAN_in_the_large_cell": 4.62}, "below_conduction_band_in_HSE06_eV": 0.46}], "levels_of_metastable_charges_between": [{"transition": "(+1/0)", "above_valence_band_eV": {"HSE06": 5.31, "PBE0": 5.69, "r2SCAN": 4.69, "r2SCAN_in_the_large_cell": 4.69}, "below_conduction_band_in_HSE06_eV": 0.29}, {"transition": "(0/-1)", "above_valence_band_eV": {"HSE06": 4.97, "PBE0": 5.35, "r2SCAN": 4.53, "r2SCAN_in_the_large_cell": 4.54}, "below_conduction_band_in_HSE06_eV": 0.62}]}}, "states": [{"method": "HSE06", "charge": 2, "stable_for_fermi_levels_eV": [0.0, 4.26], "net_spin_μB": 0, "structure": "One O lies on a 4-fold site of N, with 4 Al at 1.90 to 1.99 Å. One O lies on a 4-fold site of N, with 4 Al at 1.90 to 1.99 Å. Those two atoms are 3.05 Å apart.", "energy_eV": {"HSE06": -370.904}, "of_which_Kumagai_Oba_correction_eV": 0.812, "nearest_atoms": ["O 0.76 -1.32 0.00", "O -0.76 1.32 0.00", "Al -0.82 -0.47 0.62", "Al 2.39 -0.43 0.62", "Al 0.83 2.28 0.62", "Al -0.78 1.36 -1.99", "Al 0.79 -1.35 -1.99", "Al 0.78 -3.21 0.62", "Al -2.40 2.28 0.62"]}, {"method": "HSE06", "charge": 1, "stable_for_fermi_levels_eV": null, "net_spin_μB": 1, "structure": "One O lies on a 4-fold site of N, with 4 Al at 1.86 to 2.00 Å. One O lies on a 4-fold site of N, with 4 Al at 1.86 to 1.99 Å. Those two atoms are 3.43 Å apart. Its largest moments, in μB, are 0.27 on Al, 0.11 on Al, 0.11 on Al, 0.10 on O and 0.10 on O.", "energy_eV": {"HSE06": -366.531}, "of_which_Kumagai_Oba_correction_eV": 0.207}, {"method": "HSE06", "charge": 0, "stable_for_fermi_levels_eV": [4.26, 5.46], "net_spin_μB": 0, "structure": "One O lies 0.96 Å from a 4-fold site of N, with 3 Al at 1.80 to 1.82 Å. One O lies on a 4-fold site of N, with 3 Al at 1.82 to 1.86 Å. Those two atoms are 2.63 Å apart. Of the host's other atoms, these have drawn together: Al–Al from 3.11 to 2.56 Å.", "energy_eV": {"HSE06": -362.382}, "of_which_Kumagai_Oba_correction_eV": 0, "nearest_atoms": ["O -1.29 0.17 -0.16", "O 1.29 -0.17 0.16", "Al -1.94 -0.22 -1.79", "Al -1.05 -1.27 0.90", "Al 2.67 -1.17 0.81", "Al -1.95 1.58 0.78", "Al 1.09 1.57 0.79", "Al 1.07 -0.27 -1.68", "N -0.42 2.53 0.24"], "next_state_found": {"method": "HSE06", "higher_by_eV": {"HSE06": 0.04}, "net_spin_μB": 0, "structure": "One O lies 0.62 Å from a 4-fold site of N, with 3 Al at 1.77 to 1.85 Å. One O lies 0.40 Å from a 4-fold site of N, with 4 Al at 1.82 to 2.06 Å. Those two atoms are 4.06 Å apart."}}, {"method": "HSE06", "charge": -1, "stable_for_fermi_levels_eV": null, "net_spin_μB": 1, "structure": "One O lies between the sites, with 3 Al at 1.80 to 1.91 Å. One O lies 0.32 Å from a 4-fold site of N, with 3 Al at 1.79 to 1.85 Å. A 4-fold site of N is empty, 1.12 Å from the O and 3.41 Å from the O. Those two atoms are 2.49 Å apart. Of the host's other atoms, these have drawn together: Al–Al from 3.11 to 2.54 Å. Its largest moments, in μB, are 0.19 on Al, 0.16 on Al and 0.15 on Al.", "energy_eV": {"HSE06": -356.906}, "of_which_Kumagai_Oba_correction_eV": 0.18}, {"method": "HSE06", "charge": -2, "stable_for_fermi_levels_eV": [5.46, 5.6], "net_spin_μB": 0, "structure": "One O lies 0.64 Å from a 4-fold site of N, with 3 Al at 1.74 to 1.87 Å. One O lies between the sites, with 3 Al at 1.72 to 1.84 Å. A 4-fold site of N is empty, 3.70 Å from the O and 1.66 Å from the O. Those two atoms are 2.30 Å apart. Of the host's other atoms, these have drawn together: Al–Al from 3.11 to 2.53 Å.", "energy_eV": {"HSE06": -351.471}, "of_which_Kumagai_Oba_correction_eV": 0.753, "nearest_atoms": ["O -1.05 1.65 -0.29", "O 0.38 -0.04 0.35", "Al -0.81 -1.21 0.78", "Al -2.52 2.09 0.52", "Al 2.09 -0.70 0.40", "Al -0.89 1.11 -1.99", "Al 0.81 -1.64 -1.85", "Al 0.57 -3.32 0.57", "Al 0.66 1.78 0.47", "N 2.38 1.16 -0.12"], "next_state_found": {"method": "HSE06", "higher_by_eV": {"HSE06": 0.13}, "net_spin_μB": 0, "structure": "One O lies 0.89 Å from a 4-fold site of N, with 3 Al at 1.73 to 1.88 Å. One O lies 0.57 Å from a 4-fold site of N, with 3 Al at 1.77 to 1.85 Å. Those two atoms are 4.24 Å apart."}}, {"method": "HSE06", "charge": -3, "stable_for_fermi_levels_eV": null, "net_spin_μB": 1, "structure": "One O lies 0.66 Å from a 4-fold site of N, with 3 Al at 1.74 to 1.89 Å. One O lies between the sites, with 3 Al at 1.73 to 1.85 Å. A 4-fold site of N is empty, 3.72 Å from the O and 1.66 Å from the O. Those two atoms are 2.29 Å apart. Of the host's other atoms, these have drawn together: Al–Al from 3.11 to 2.46 Å. Its largest moments, in μB, are 0.16 on Al, 0.16 on Al and 0.12 on Al.", "energy_eV": {"HSE06": -345.402}, "of_which_Kumagai_Oba_correction_eV": 1.759}, {"method": "HSE06", "charge": -4, "stable_for_fermi_levels_eV": null, "net_spin_μB": 0, "structure": "One O lies 0.67 Å from a 4-fold site of N, with 3 Al at 1.73 to 1.89 Å. One O lies between the sites, with 3 Al at 1.74 to 1.88 Å. A 4-fold site of N is empty, 3.73 Å from the O and 1.64 Å from the O. Those two atoms are 2.29 Å apart. Of the host's other atoms, these have drawn together: Al–Al from 3.11 to 2.41 Å.", "energy_eV": {"HSE06": -338.822}, "of_which_Kumagai_Oba_correction_eV": 3.115}], "search": {"charges_tried": [-4, -3, -2, -1, 0, 1, 2, 3, 4], "r2SCAN_relaxations_in_the_small_cell": 459, "r2SCAN_relaxations_in_the_main_cell": 53, "HSE06_relaxations": 31}, "host_crystal": {"lattice": "relaxed in r²SCAN", "primitive_cell_Å": ["3.1066 0.0000 0.0000", "-1.5533 2.6904 0.0000", "0.0000 0.0000 4.9785"], "atoms_Å": ["Al 0.0000 1.7936 0.0010", "Al 1.5533 0.8968 2.4902", "N 0.0000 1.7936 1.9008", "N 1.5533 0.8968 4.3900"], "static_permittivity_in_r2SCAN_xx_yy_zz": [7.7, 7.7, 9.1], "supercells": {"small": {"atoms": 72, "nearest_image_Å": 9.6}, "main": {"atoms": 160, "nearest_image_Å": 12.4, "matrix": [[-4, 0, 0], [1, -2, 2], [2, 5, 0]], "k_point": [0.188, 0.145, 0.25]}, "large": {"atoms": 320, "nearest_image_Å": 15.9}}}, "run_times": ["search of many r²SCAN relaxations, four at a time, in the small cell, 11 runs (72 atoms): 252 to 871 s each on 16 vCPUs (AMD EPYC).", "r²SCAN relaxation, in the main cell, 57 runs: 26 to 375 s each on 8 vCPUs (AMD EPYC, Intel Xeon).", "HSE06 band edges, in the primitive cell (4 atoms): 8 s on 32 vCPUs (AMD EPYC).", "r²SCAN band edges, in the primitive cell, 2 runs (4 atoms): 6 to 10 s each on 32 vCPUs (AMD EPYC).", "HSE06 relaxation, in the main cell, 32 runs: 5 to 12 s each on one H100.", "r²SCAN relaxation, in the large cell: 29 s on 32 vCPUs (AMD EPYC).", "r²SCAN relaxation, in the large cell, 4 runs: 4 to 8 s each on one H100.", "PBE0 relaxation, in the main cell, 5 runs: 4 to 6 s each on one H100.", "PBE0 band edges, in the primitive cell (4 atoms): 9 s on 32 vCPUs (AMD EPYC)."]}